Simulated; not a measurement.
{"formula": "SrMgNi4", "space_group": "F-43m", "property": "plasma frequency and Fermi velocity", "method": {"name": "r²SCAN", "program": "The DFT code and BoltzTraP2 26.3.1", "known_error": "In our tests on 28 metals, its plasma frequencies missed the measured ones by 13% in the median and were mostly too high, most of all in the magnets Fe and FeSn, at 1.7 and 2.6 times the measured."}, "notes": ["BoltzTraP2 interpolated the bands from 84 irreducible k-points. The sums over the Fermi surface are at 300 K, without spin–orbit coupling. The plasma frequency is Drude's, unscreened. All electrons are taken to have one mean free path λ, which isn't calculated. Correlations that make electrons heavier are left out.", "These are the figures of the magnetic order that is given, and can change much with that order."], "caution": "The crystal's structure or ground state is in some doubt; see the notes after the results.", "values": {"plasma_frequency_eV": 2.99, "rms_fermi_velocity_1e5_m_per_s": 2.72, "resistivity_times_mean_free_path_1e-16_ohm_m2": 18.2, "spin_polarisation_of_current_percent": 22}, "structure": {"cell": {"a": 7.09}, "sites": [["Sr", "4a", 0, 0, 0], ["Mg", "4c", 0.25, 0.25, 0.25], ["Ni", "16e", 0.6235, 0.6235, 0.6235]], "relaxed_in": "r²SCAN", "starting_structure": "a calculated one from the Alexandria database"}, "ground_state": {"method": "r²SCAN", "program": "dft", "energy_above_hull_meV_per_atom": 121, "magnetic_order": "ferromagnetic"}, "notes_on_the_results": {"notes": ["The mean plasma frequency is 2.34 eV for the majority spin and 1.86 eV for the minority spin, which add in squares. In these sums the two spins have 0.13 and 0.56 states per eV and atom, with root-mean-square velocities of 4.93 and 1.88 × 10⁵ m/s. With one relaxation time, the current's spin polarisation is 22%, in favour of the majority spin.", "The remaining notes are on the crystal's structure and ground state.", "DFT often gives a metal weak moments that the real one lacks, so this one's may not be real."]}, "run_times": {"this_property": ["r²SCAN single point with band energies, 2 runs (6 atoms, 1,024 k-points, spin-polarised): 36 s (bands at 35 k-points) and 47 s (bands at 84 k-points) on 4 vCPUs (Intel Xeon).", "r²SCAN single point with band energies (6 atoms, 1,024 k-points, bands at 320 k-points, spin-polarised): 32 s on 16 vCPUs (Intel Xeon).", "BoltzTraP2, band interpolation and Boltzmann transport, 2 runs (6 atoms, 14 bands): 12 s (35 irreducible k-points) and 14 s (84 irreducible k-points) on 4 vCPUs (AMD EPYC).", "Together these used 16 vCPU-minutes."]}}